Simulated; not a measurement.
{"formula": "YGaF6", "space_group": "C2/m", "property": "one free layer's structure and bands, and the energy to peel it off the crystal", "method": {"name": "r²SCAN+rVV10, with HSE06 for the gap that is marked so", "program": "dft", "known_error": "In our tests its exfoliation energies lay within the wide scatter of measurements for three crystals and 35% under the one measurement for a fourth, the gaps of 11 monolayers were on average a fifth narrower than tunnelling spectra give on a substrate (which itself narrows them), and the ionisation energies of three dichalcogenides were within 0.15 eV of the usual values on a substrate, so that with the narrow gaps their affinities came out 0.4 to 0.6 eV too large, while wide-gap BN's ionisation energy was 1.5 eV too small. Those tests were all without HSE06."}, "notes": ["Here k is in the reciprocal vectors of the layer's cell.", "The layer's values leave out spin–orbit coupling.", "The shortest contact between the crystal's layers is F–F.", "The layer was relaxed with about 14 Å of vacuum between its images, keeping its symmetry, and wasn't tested for distortions or unstable vibrations. Its cell is converged to about 0.3% by its stress, with any steps made between relaxations in fixed cells.", "The space group and the ground state are the bulk crystal's, as are the sizes of the errors in the later notes, though their warnings about the method hold for the layer too.", "The remaining notes are on the crystal's structure and ground state.", "The gap of a halide in r²SCAN+rVV10 is typically 25 to 35% too narrow, by our tests."], "caution": "Some of these results are doubtful; see the notes after them.", "structure": {"free_layer": {"layer_group_in_its_standard_setting": "cmmm", "cell": {"a": 5.172, "b": 5.172, "gamma": 103.01}, "columns": ["element", "x", "y", "height_Å"], "atoms": [["Y", 0.0, 0.0, 0.0], ["Ga", 0.5, 0.5, 0.0], ["F", 0.2801, 0.2801, -1.262], ["F", 0.7199, 0.7199, -1.262], ["F", 0.2664, 0.7336, 0.0], ["F", 0.7336, 0.2664, 0.0], ["F", 0.2801, 0.2801, 1.262], ["F", 0.7199, 0.7199, 1.262]], "relaxed_in": "r²SCAN+rVV10"}, "bulk_crystal": {"cell": {"a": 5.285, "b": 7.758, "c": 4.99, "beta": 101.28}, "sites": [["Y", "2a", 0, 0, 0], ["Ga", "2d", 0, 0.5, 0.5], ["F", "4i", 0.2274, 0, 0.6871], ["F", "8j", 0.1848, 0.3395, 0.7541]], "relaxed_in": "r²SCAN+rVV10", "starting_structure": "a calculated one from the Alexandria database"}}, "values": {"exfoliation_energy_meV_per_Å2": 25.0, "exfoliation_energy_meV_per_atom": 81, "exfoliation_energy_without_relaxing_the_layer_meV_per_Å2": 31.5, "layer_band_gap_eV": 7.61, "layer_gap_is_direct": null, "layer_least_direct_gap_eV": 7.66, "layer_least_direct_gap_at": "Γ", "layer_band_gap_hse06_eV": 8.97, "layer_ionisation_energy_eV": 10.17, "layer_electron_affinity_eV": 2.56, "layer_magnetic_order": "none", "layer_thickness_between_outermost_nuclei_Å": 2.52, "layer_strain_when_freed_percent": {"least": -2.9, "greatest": 3.8}, "layer_spacing_in_the_crystal_Å": 3.88, "shortest_contact_between_layers_Å": 2.67}, "ground_state": {"method": "r²SCAN+rVV10", "program": "dft", "energy_above_hull_meV_per_atom": 119, "magnetic_order": "none"}, "notes_on_the_results": {"notes": ["The layer's gap comes out indirect, with its valence top at k = (0.5, −0.5) and its conduction bottom at Γ, but by under 0.1 eV, too little for the method to settle.", "In HSE06, by the DFT code, at the same positions and without spin–orbit coupling, the layer's gap is 8.97 eV, direct or nearly so. The crystal's gap in HSE06 is 8.52 eV.", "The remaining notes are on the crystal's structure and ground state.", "Another structure of this formula, one from Alexandria in space group Fm-3m, lies 41 meV per atom below the crystal."]}, "run_times": {"this_property": ["r²SCAN+rVV10 single point, 9 runs (8 atoms): from 8 s (175 k-points) to 11 s (25 k-points, cell with vacuum) on 4 vCPUs (AMD EPYC), summing to 81 s.", "r²SCAN+rVV10 relaxation in a fixed cell, 6 runs (8 atoms, 25 k-points, cell with vacuum): from 5 s (3 steps) to 9 s (7 steps) on 16 vCPUs (AMD EPYC), summing to 40 s.", "r²SCAN+rVV10 single point with band energies (8 atoms, 25 k-points, bands at 41 k-points, cell with vacuum): 8 s on 16 vCPUs (AMD EPYC).", "r²SCAN+rVV10 single point with band energies (8 atoms, 25 k-points, bands at 9 k-points, cell with vacuum): 10 s on 4 vCPUs (AMD EPYC).", "HSE06 single point with band energies, 2 runs (8 atoms): 9 s (63 k-points, bands at 2 k-points) and 10 s (16 k-points, bands at 4 k-points, cell with vacuum) on 16 vCPUs (AMD EPYC).", "Together these used 24 vCPU-minutes."]}}